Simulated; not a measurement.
{"formula": "BeGeN2", "space_group": "I-42d", "property": "point defect", "of": {"defect": "interstitial H"}, "method": {"name": "HSE06 supercell at one k-point, with the atoms held where r²SCAN left them after a search in PBEsol, and corrected for its size", "program": "VASP 6.6.1, with our DFT code for the band gap and the permittivities, and pydefect 0.10.1 for the correction", "known_error": "Hydrogen's levels were 0.09 eV from measured ones on average in eight semiconductors, though in wide gaps it came out deep where a shallow state is also seen."}, "notes": ["Charges from +1 to −1 were calculated, in a supercell of 96 atoms whose images lie 9.8 Å apart. There, at one mean-value k-point, away from Γ, VASP relaxed nine defect structures with PBEsol, and then, with r²SCAN, the best at each charge that the defect held. A relaxation stops, often at its first step in the second functional, once it is predicted to gain under 4 meV more in the first or 8 meV in the second, and that gain is counted. One that runs out of steps may have up to 50 meV left. The size correction (after Kumagai and Oba) uses a static permittivity of 8.9 to 9.5 by axis.", "Only its likeliest places were calculated, so a lower one may have been missed. Only the nearest neighbours are listed, so longer bonds may be left out.", "The remaining notes are on the crystal's structure and ground state.", "The gap in r²SCAN is typically 20 to 30% too narrow, by our tests."], "caution": "Some of these results are doubtful; see the notes after them.", "structure": {"cell": {"a": 4.177, "c": 8.429}, "sites": [["Be", "4a", 0, 0, 0], ["Ge", "4b", 0, 0, 0.5], ["N", "8d", 0.2321, 0.25, 0.125]], "relaxed_in": "r²SCAN", "starting_structure": "a calculated one from the Alexandria database"}, "values": {"host_band_gap_eV": 4.46, "stable_charges": null, "transition_levels": [{"charges": "+1/-1", "above_valence_band_eV": null, "below_conduction_band_eV": null}]}, "ground_state": {"method": "r²SCAN", "program": "our DFT code", "energy_above_hull_meV_per_atom": 0, "magnetic_order": "none"}, "notes_on_the_results": {"notes": ["VASP then ran HSE06 on two of the defect's structures and on the perfect cell, with the atoms held. Those are the states that were stable in r²SCAN or might become so, and the hybrid hasn't tested any other charge. The valence-band top is the perfect cell's highest level, moved by r²SCAN's step from its k-point to the true top, and the gap of 4.5 eV is HSE06's by our DFT code.", "As the Fermi level rises through the gap, the defect's charge seems to go from +1 to −1. (+1/−1) isn't settled: at a charge of 0, the search for a trapped electron found only one that has at most a quarter of its orbital on any one atom, and whose depth this method can't give. Such a carrier can still be a small polaron that one atom shares with its neighbours. By r²SCAN or r²SCAN+rVV10, with the self-interaction taken out, most that we examined had over two thirds of their orbital on seven atoms. Whatever that state's energy, the charges +1 and −1 cross 3.33 eV above the valence-band top and 1.13 eV below the conduction-band bottom, so the donor level is at least that deep. The charge of −1 may not be stable at all, since the state at a charge of 0 may lie lower.", "Counting from the valence-band top, the study from r²SCAN's energies, in the same gap, has (+1/−1) unsettled at 3.30 eV.", "At a charge of +1, it has 1 N at 1.01 Å. At a charge of −1, it has 2 Ge at 1.67 Å and 2 Be at 1.79 Å.", "HSE06 often makes so wide a gap too narrow, by a few tenths of an eV or, in the widest, by over 2 eV, so levels may lie further from one edge or both than is given, and one just inside the true gap may be missed.", "Another form of this crystal is 3 meV per atom lower, so this one may be unstable to a distortion that this supercell can't hold."]}, "run_times": {"this_property": ["Our DFT code, r²SCAN single point (8 atoms, 128 k-points): 6 s on 4 vCPUs (AMD EPYC).", "Our DFT code, HSE06 single point with band energies (8 atoms, 75 k-points, bands at 1 k-point): 10 s on 16 vCPUs (AMD EPYC).", "Our DFT code, r²SCAN single point with band energies (8 atoms, 245 k-points, bands at 4 k-points): 4 s on 4 vCPUs (AMD EPYC).", "Our DFT code, r²SCAN DFPT Γ-point phonons, permittivity and Born charges with their ground state (8 atoms, 128 k-points, further k-points of its own for the field's response): 21 s on 4 vCPUs (AMD EPYC).", "pydefect, finite-size charge corrections, 15 runs: 2 to 4 s each on 4 vCPUs (AMD EPYC), summing to 38 s.", "Its runs, timed or not, include those on the perfect crystal, and the semilocal search for the defect's structures."]}}